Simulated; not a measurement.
{"formula": "RaCoAm2S5", "space_group": "I4/mcm", "property": "electric field gradients and quadrupole couplings", "method": {"name": "r²SCAN", "program": "dft", "known_error": "In our tests on 74 crystals, none a known magnet or with a U, 83 quadrupole couplings lay typically 10% from the measured ones, but small ones can be far off, and in four salts with nearly degenerate d orbitals Fe's Mössbauer splittings were mostly 1.6 to 3 times too large."}, "notes": ["The gradients are for atoms at rest. Vzz is the tensor's principal value of largest size. A coupling is the size of eQVzz/h, for the isotope's tabulated quadrupole moment Q (Stone, IAEA, INDC(NDS)-0833, 2021). A site's number counts its element's sites in the structure's order.", "Spin–orbit coupling is left out, which can move the gradients at and beside Am. In our tests it moved some heavy elements' by next to nothing, and Bi's in Bi₂Se₃ by over half.", "We haven't compared a gradient at Ra with measurement, so the known error doesn't cover it.", "The gradients are those of the magnetic state, whose order, uneven filling of the orbitals or slight distortion can give a site a gradient or an asymmetry that the structure's symmetry forbids. Where it makes a site's atoms differ, the largest is given. An NQR line leaves out the hyperfine field of that order, which would split it.", "The remaining notes are on the crystal's structure and ground state.", "Nearly all the compounds of Am and Ra from which the hull is built are copies of like elements' compounds, so a missing competing phase is likelier than usual.", "A partly filled 5f shell has several states in r²SCAN, and a calculation can end in one that is up to 0.1 eV per atom above the lowest, with another gap and another ranking of the magnetic orders. In our tests against measurement, r²SCAN bound trivalent americium too weakly, by about 0.8 eV for each Am atom, and tetravalent by 0.4. So it can make americium divalent where it really isn't.", "The ground state's moments on americium are the spins alone, without the orbital moments that spin–orbit coupling brings. In trivalent americium, the usual kind, the orbital moment cancels the spin, so americium may really have no moment.", "r²SCAN puts the filled 5f levels of americium too high and the empty ones too low, which can close a gap, and then makes its magnetic order unreliable.", "Without a U, r²SCAN can turn an insulating sulfide or selenide with moments into a metal, as r²SCAN did GaV₄S₈ in our tests, though most such metals had no gap in HSE06 either.", "r²SCAN can give a metal moments that are too large, or that the real one lacks, and can choose the wrong order."], "caution": "Some of these results are doubtful; see the notes after them.", "values": {"sites": {"Ra": {"Vzz_1e21_V_per_m2": -8.44, "asymmetry": 0.0}, "Co": {"Vzz_1e21_V_per_m2": -8.48, "asymmetry": 0.0, "Vzz_axis": "along c", "isotope": "59Co", "quadrupole_coupling_size_MHz": 86.1, "highest_NQR_line_MHz": 18.5}, "Am": {"Vzz_1e21_V_per_m2": null}, "S1": {"Vzz_1e21_V_per_m2": -1.77, "asymmetry": 0.0, "isotope": "33S", "quadrupole_coupling_size_MHz": 2.97, "highest_NQR_line_MHz": 1.48}, "S2": {"Vzz_1e21_V_per_m2": 1.9, "asymmetry": 0.77, "isotope": "33S", "quadrupole_coupling_size_MHz": 3.19, "highest_NQR_line_MHz": 1.75}}}, "structure": {"cell": {"a": 7.832, "c": 13.524}, "sites": [["Ra", "4a", 0, 0, 0.25], ["Co", "4b", 0, 0.5, 0.25], ["Am", "8h", 0.1622, 0.6622, 0], ["S", "4c", 0, 0, 0], ["S", "16l", 0.1452, 0.6452, 0.3659]], "relaxed_in": "r²SCAN", "starting_structure": "a guess, made by putting other elements into another crystal's structure, with its cell estimated from like compounds, by learned potentials and a fit to DFT's volumes"}, "ground_state": {"method": "r²SCAN", "program": "dft", "energy_above_hull_meV_per_atom": 14, "magnetic_order": "ferrimagnetic"}, "notes_on_the_results": {"notes": ["In 10²¹ V/m², Vzz comes out as +7.78 (asymmetry 0.10) at Am. That isn't given as a value, since the f shell may be partly filled, and this calculation can't be relied on for which of its orbitals are filled.", "By Löwdin's projections, Co's d orbitals hold 7.50 electrons, and dxy + dx²−y² − (dxz + dyz)/2 − dz² is −0.18, with z along the axis of Vzz. These counts move charge from anions to cations, so they compare only between sites with like neighbours, and to about 0.03 electron. A positive imbalance makes Vzz more positive, but uneven p orbitals, which aren't counted, often outweigh it.", "At Ra, S1 and S2, a coarser mesh of k-points may change the gradient by up to a quarter, or by 0.04 × 10²¹ V/m² where it is small.", "The remaining notes are on the crystal's structure and ground state.", "Spin–orbit coupling takes the ground state's density of states at the Fermi level from 0.71 to 0.91 per eV per atom. So large a change may come from a sharp peak, and is then unreliable."]}, "run_times": {"this_property": ["r²SCAN single point with electric field gradients, 2 runs (18 atoms, spin-polarised): 1.7 min (245 k-points) and 2.2 min (432 k-points) on 16 vCPUs (Intel Xeon).", "r²SCAN single point (18 atoms, 245 k-points, spin-polarised): 86 s on 16 vCPUs (Intel Xeon).", "Together these used 86 vCPU-minutes."]}}